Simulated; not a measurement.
{"material": "amorphous SiO₂/largely crystalline HfO₂ with an oxide layer of 75% Ce and 25% Gd", "family": "dipole layers between amorphous silica and largely crystalline hafnia", "design": {"dopant": "Ce", "codopant": "Gd", "share": 25}, "added_cations_1e14_per_cm2": {"Ce": 5.44, "Gd": 1.81}, "method": "Learned potentials made this structure. NEP89 quenched the two films, and PET-MAD relaxed them, and then, with every mass set to 25 u, melted the middle of the stack at 5000 K, held it at 3200 K for 4.5 ps, cooled it to 1400 K in 9 ps and then to 100 K, and relaxed it. r²SCAN in VASP at 420 eV (PAW, Γ point, dipole correction) then relaxed it for up to 12 steps, towards 0.12 eV/Å. Atoms tagged 0 stayed where the potentials put them, and those tagged 2 moved as one body. A threshold shift is the vacuum step of a blank, which is the same stack with a layer of HfO₂, less this stack's. The learned potential is poor for open 4f shells, so it melted Y in place of Gd, and only the DFT relaxation tells the two apart. There Gd is trivalent, with its 4f electrons held in the core, so their levels are left out of the gap. Our DFT code has no PAW file of Eu, Gd or Yb with 4f in the core, so VASP calculated these cells. The undoped ones are our DFT code's.", "check_against_measurements": "This method missed its check: for six elements, differences between mean shifts were 0.32 V off, where 0.25 was allowed and predicting no change gives 0.44. That supports a large change's direction, and not its size. The other quantities are unchecked. No measured shift was compared for Ce. Measured with Gd alone, in other stacks: about −0.35 V from a cap of unknown dose, though +0.11 V without the gate's silicon overlayer (Caraveo-Frescas et al., Applied Physics Letters, 2012).", "limits": "There is no silicon channel, gate metal or fixed charge, and the layer was put at the interface by hand. The potentials have no explicit long-range electrostatics. PET-MAD's energies favour large dipoles more than r²SCAN's do, so it probably exaggerates differences between layers. The slab's free faces can set its gap. The melt's height is fixed by an assumed volume for each oxide, which the added thickness mostly repeats.", "note": "This is one small glass. Its step scatters from glass to glass by 0.6 to 1.2 V, depending on the layer, so only the mean of many is a prediction. A state's shares are of its weight inside VASP's PAW spheres, and another division would give other shares.", "zero_of_the_shifts": "The blank only adds HfO₂ to HfO₂, which should shift nothing, yet its vacuum step lies 0.26 ± 0.05 V from that of the stack with no layer, for an unknown cause. So the zero of these shifts is unsure by about that much, and those from the blank were mostly more negative than the measured ones.", "threshold_shift_of_all_cells_V": {"mean": -0.508, "standard_error": 0.065, "cells": 121, "mean_from_the_stack_with_no_layer": -0.233}, "r2SCAN": {"vacuum_step_hafnia_less_silica_eV": 0.399, "slab_gap_eV": 0.875, "highest_filled_state_shares": {"Si": 0.0, "O": 0.87, "Hf": 0.07, "Ce": 0.03, "Gd": 0.04}, "lowest_empty_state_shares": {"Si": 0.0, "O": 0.01, "Hf": 0.0, "Ce": 0.99, "Gd": 0.0}, "threshold_shift_V": -1.64, "largest_force_left_eV_per_angstrom": 0.265, "dopants": {"Ce": {"effective_coordination_number": 3.77, "oxygen_bond_angstrom": 2.123, "share_of_its_oxygens_on_Si": 0.3, "share_of_its_oxygens_on_Hf": 0.55}, "Gd": {"effective_coordination_number": 6.82, "oxygen_bond_angstrom": 2.368, "share_of_its_oxygens_on_Si": 0.29, "share_of_its_oxygens_on_Hf": 0.79}}, "Si_O_Si_bridges": 41, "oxygens_on_one_Si": 14, "O_O_bonds": 0}, "structure_from_the_learned_potentials": {"cell_angstrom": [10.5, 10.5, 29.0], "elements": "Si Si O O O O Si Si O Si Si Si O O Si O O O O O Si Si Si O Si Si O O Si Si O Si O O O O O Si Si O O O O O O O O O O O Si O Si O O O Si O O O Si O O O O O O O O Si Si O O O O O Hf Hf Hf O O O Hf O O O O O Hf O Hf O Hf O O O O Hf O O Hf O Hf Hf Hf O O Hf Hf O Hf O O O O O Hf O O O O O Hf Hf Hf O Hf O Hf O O O O O O Hf O O O O O Hf O Hf Ce O Ce Gd O O O Ce O O Ce O Ce O O O Gd O O O O Ce O", "tags": "11101110100010000010101010011111000100001110011001001010010111100110010111211111121212222121212112221222111211222212111221212112221111222222112111111111111111111111111", "positions_angstrom": [[0.033, 0.034, 10.809], [8.143, 1.067, 8.987], [2.266, 5.901, 9.492], [2.651, 1.291, 7.004], [2.132, 5.751, 16.145], [10.19, 8.911, 10.906], [6.022, 1.357, 16.657], [8.625, 1.405, 5.895], [6.16, 8.374, 13.866], [2.862, 2.906, 6.935], [1.826, 6.92, 8.288], [10.411, 3.842, 5.845], [7.131, 10.462, 11.816], [6.499, 3.457, 7.168], [7.624, 4.631, 7.212], [4.256, 3.054, 6.014], [7.015, 5.874, 6.388], [8.949, 10.359, 5.472], [8.598, 6.651, 16.755], [7.37, 8.236, 5.347], [7.748, 7.91, 13.862], [3.783, 0.12, 7.042], [2.396, 4.256, 9.701], [3.461, 9.398, 6.011], [9.05, 7.745, 10.942], [7.291, 8.768, 8.553], [8.755, 1.414, 7.538], [3.903, 7.731, 15.322], [7.512, 3.895, 10.032], [10.252, 4.741, 11.137], [1.869, 1.008, 18.323], [4.816, 3.113, 11.296], [2.096, 7.242, 5.142], [6.136, 8.044, 7.663], [7.091, 1.838, 5.409], [4.853, 3.107, 12.966], [9.135, 4.276, 6.758], [0.604, 6.722, 5.629], [6.324, 7.329, 6.199], [3.176, 3.6, 8.393], [5.01, 2.095, 15.54], [5.954, 7.518, 18.133], [7.394, 2.368, 9.528], [7.843, 4.937, 8.776], [9.776, 2.42, 5.263], [7.778, 8.004, 9.9], [1.623, 8.334, 9.04], [1.421, 3.504, 6.428], [3.222, 7.095, 7.464], [8.781, 4.061, 11.013], [3.409, 7.758, 5.986], [8.639, 8.682, 7.594], [9.022, 5.922, 15.369], [4.869, 7.239, 5.478], [3.208, 9.258, 10.916], [10.0, 7.893, 5.364], [8.78, 8.806, 5.945], [1.348, 0.237, 9.817], [7.026, 10.352, 8.801], [4.349, 7.179, 11.977], [4.317, 2.0, 14.056], [9.971, 6.376, 10.73], [0.816, 3.986, 10.057], [5.224, 0.85, 6.818], [3.758, 9.966, 8.503], [2.771, 2.255, 14.444], [3.433, 3.948, 10.914], [0.204, 5.249, 5.008], [0.657, 6.54, 7.246], [2.502, 9.646, 9.527], [5.748, 2.313, 6.296], [9.318, 0.687, 9.986], [5.042, 1.408, 17.936], [8.501, 4.353, 18.281], [7.928, 2.55, 23.986], [5.987, 4.85, 18.056], [7.529, 6.222, 18.527], [5.373, 4.231, 19.829], [4.91, 8.083, 19.703], [1.053, 9.174, 16.048], [0.67, 7.986, 18.123], [2.678, 6.055, 23.98], [10.303, 7.577, 19.852], [10.37, 2.553, 23.929], [0.987, 2.465, 16.034], [7.93, 6.049, 23.981], [2.671, 9.554, 23.984], [10.323, 7.806, 21.972], [9.074, 7.802, 23.559], [10.44, 6.542, 14.809], [6.487, 9.55, 22.459], [2.539, 6.1, 13.564], [9.075, 0.799, 23.561], [1.018, 5.829, 20.28], [7.601, 4.296, 22.169], [6.281, 6.073, 20.355], [8.639, 8.215, 18.855], [3.822, 0.801, 23.559], [5.074, 0.8, 21.974], [7.603, 0.798, 22.173], [4.777, 9.512, 15.191], [5.074, 7.799, 21.972], [3.822, 7.803, 23.556], [3.824, 4.302, 23.561], [0.238, 0.956, 19.746], [3.793, 2.769, 19.995], [0.572, 4.027, 18.319], [1.238, 6.055, 22.453], [2.803, 1.955, 16.762], [3.413, 7.847, 18.181], [6.488, 6.049, 22.458], [7.602, 7.801, 22.171], [5.074, 4.3, 21.976], [10.325, 0.801, 21.973], [0.879, 9.505, 20.221], [10.37, 6.054, 23.926], [2.324, 4.101, 19.384], [6.072, 9.648, 20.288], [9.258, 2.275, 19.548], [2.352, 7.805, 22.165], [2.353, 0.804, 22.168], [3.639, 9.839, 19.6], [6.487, 2.547, 22.459], [1.766, 7.434, 15.188], [1.235, 9.554, 22.454], [1.126, 2.703, 20.421], [4.887, 0.962, 19.908], [10.366, 9.554, 23.928], [1.238, 2.553, 22.456], [2.676, 2.554, 23.985], [9.66, 0.663, 15.404], [8.941, 6.054, 20.062], [9.838, 0.265, 18.062], [1.699, 8.652, 13.445], [5.112, 9.55, 23.926], [9.075, 4.298, 23.556], [5.118, 2.55, 23.933], [5.12, 6.054, 23.932], [7.923, 9.55, 23.992], [2.352, 4.303, 22.169], [3.755, 5.508, 19.505], [9.826, 4.227, 19.866], [10.324, 4.299, 21.971], [2.182, 9.374, 18.118], [9.265, 9.062, 16.939], [6.245, 10.287, 16.237], [5.406, 10.03, 11.517], [1.107, 4.384, 14.673], [5.005, 5.133, 15.272], [8.286, 7.752, 12.34], [6.322, 2.476, 20.355], [0.758, 0.323, 14.406], [3.199, 3.699, 17.571], [0.287, 0.607, 12.275], [9.38, 2.685, 17.116], [9.411, 4.345, 15.451], [4.954, 6.116, 13.671], [7.401, 2.107, 16.734], [0.413, 4.662, 12.567], [4.797, 1.594, 10.83], [4.157, 5.922, 17.204], [7.759, 6.309, 14.344], [4.558, 0.406, 13.633], [6.082, 4.085, 10.83], [8.674, 8.783, 14.804], [2.189, 7.362, 11.874], [3.316, 10.389, 16.316]]}, "structure_after_r2SCAN": {"cell_angstrom": [10.5, 10.5, 29.0], "elements": "Si Si O O O O Si Si O Si Si Si O O Si O O O O O Si Si Si O Si Si O O Si Si O Si O O O O O Si Si O O O O O O O O O O O Si O Si O O O Si O O O Si O O O O O O O O Si Si O O O O O Hf Hf Hf O O O Hf O O O O O Hf O Hf O Hf O O O O Hf O O Hf O Hf Hf Hf O O Hf Hf O Hf O O O O O Hf O O O O O Hf Hf Hf O Hf O Hf O O O O O O Hf O O O O O Hf O Hf Ce O Ce Gd O O O Ce O O Ce O Ce O O O Gd O O O O Ce O", "tags": "11101110100010000010101010011111000100001110011001001010010111100110010111211111121212222121212112221222111211222212111221212112221111222222112111111111111111111111111", "positions_angstrom": [[0.04, 0.061, 10.775], [8.133, 1.074, 8.991], [2.255, 5.899, 9.476], [2.651, 1.291, 7.004], [2.124, 5.932, 16.155], [10.205, 8.936, 10.873], [6.043, 1.456, 16.577], [8.625, 1.405, 5.895], [6.155, 8.471, 13.806], [2.862, 2.906, 6.935], [1.826, 6.92, 8.288], [10.411, 3.842, 5.845], [7.089, 10.505, 11.755], [6.499, 3.457, 7.168], [7.624, 4.631, 7.212], [4.256, 3.054, 6.014], [7.015, 5.874, 6.388], [8.949, 10.359, 5.472], [8.649, 6.788, 16.719], [7.37, 8.236, 5.347], [7.747, 8.019, 13.827], [3.783, 0.12, 7.042], [2.384, 4.263, 9.696], [3.461, 9.398, 6.011], [9.06, 7.776, 10.92], [7.291, 8.768, 8.553], [8.755, 1.414, 7.538], [3.928, 7.828, 15.277], [7.523, 3.909, 10.038], [10.26, 4.787, 11.117], [1.927, 1.14, 18.276], [4.81, 3.13, 11.236], [2.096, 7.242, 5.142], [6.136, 8.044, 7.663], [7.091, 1.838, 5.409], [4.884, 3.103, 12.89], [9.135, 4.276, 6.758], [0.604, 6.722, 5.629], [6.324, 7.329, 6.199], [3.176, 3.6, 8.393], [5.019, 2.148, 15.448], [6.03, 7.669, 18.037], [7.402, 2.388, 9.517], [7.843, 4.937, 8.776], [9.776, 2.42, 5.263], [7.786, 7.997, 9.882], [1.623, 8.344, 9.011], [1.421, 3.504, 6.428], [3.222, 7.095, 7.464], [8.789, 4.091, 11.026], [3.409, 7.758, 5.986], [8.639, 8.682, 7.594], [9.073, 6.064, 15.332], [4.869, 7.239, 5.478], [3.146, 9.318, 10.924], [10.0, 7.893, 5.364], [8.78, 8.806, 5.945], [1.316, 0.258, 9.729], [7.026, 10.352, 8.801], [4.292, 7.214, 11.893], [4.31, 2.038, 13.983], [9.964, 6.406, 10.682], [0.802, 3.996, 10.033], [5.224, 0.85, 6.818], [3.758, 9.966, 8.503], [2.771, 2.327, 14.355], [3.427, 3.987, 10.903], [0.204, 5.249, 5.008], [0.657, 6.54, 7.246], [2.482, 9.664, 9.511], [5.748, 2.313, 6.296], [9.299, 0.7, 9.99], [5.04, 1.514, 17.84], [8.531, 4.492, 18.241], [7.983, 2.707, 23.877], [6.046, 4.988, 17.991], [7.576, 6.352, 18.469], [5.405, 4.381, 19.754], [5.014, 8.258, 19.624], [1.01, 9.339, 15.939], [0.736, 8.151, 18.037], [2.734, 6.212, 23.871], [10.365, 7.717, 19.764], [10.425, 2.71, 23.82], [1.028, 2.502, 15.993], [7.985, 6.206, 23.872], [2.727, 9.711, 23.875], [10.379, 7.962, 21.864], [9.13, 7.959, 23.45], [10.47, 6.715, 14.75], [6.543, 9.707, 22.35], [2.574, 6.193, 13.59], [9.131, 0.956, 23.452], [1.058, 5.979, 20.173], [7.656, 4.453, 22.061], [6.314, 6.245, 20.254], [8.714, 8.38, 18.789], [3.877, 0.958, 23.45], [5.129, 0.957, 21.866], [7.658, 0.954, 22.064], [4.794, 9.6, 15.14], [5.13, 7.956, 21.863], [3.877, 7.96, 23.447], [3.88, 4.459, 23.452], [0.285, 1.109, 19.675], [3.841, 2.905, 19.87], [0.602, 4.164, 18.224], [1.294, 6.212, 22.344], [2.858, 2.035, 16.708], [3.487, 8.007, 18.158], [6.543, 6.206, 22.349], [7.657, 7.958, 22.062], [5.129, 4.457, 21.867], [10.381, 0.958, 21.864], [0.942, 9.656, 20.117], [10.426, 6.211, 23.817], [2.366, 4.212, 19.259], [6.155, 9.816, 20.176], [9.321, 2.438, 19.481], [2.407, 7.962, 22.056], [2.408, 0.961, 22.059], [3.704, 9.99, 19.57], [6.542, 2.704, 22.35], [1.773, 7.587, 15.164], [1.291, 9.711, 22.345], [1.181, 2.846, 20.319], [4.939, 1.118, 19.826], [10.421, 9.711, 23.82], [1.294, 2.71, 22.347], [2.732, 2.711, 23.876], [9.626, 0.827, 15.291], [8.992, 6.216, 19.98], [9.889, 0.456, 17.98], [1.755, 8.748, 13.407], [5.168, 9.707, 23.818], [9.13, 4.455, 23.448], [5.174, 2.707, 23.824], [5.176, 6.211, 23.823], [7.979, 9.707, 23.883], [2.408, 4.46, 22.061], [3.78, 5.6, 19.389], [9.876, 4.393, 19.784], [10.38, 4.456, 21.862], [2.259, 9.519, 18.124], [9.288, 9.224, 16.877], [6.266, 10.385, 16.157], [5.36, 10.069, 11.459], [1.197, 4.496, 14.697], [4.98, 5.156, 15.171], [8.297, 7.804, 12.314], [6.354, 2.63, 20.253], [0.788, 0.504, 14.384], [3.208, 3.803, 17.436], [0.348, 0.657, 12.215], [9.409, 2.799, 17.076], [9.481, 4.492, 15.419], [4.983, 6.235, 13.633], [7.411, 2.22, 16.666], [0.484, 4.783, 12.519], [4.75, 1.625, 10.723], [4.224, 6.078, 17.13], [7.775, 6.429, 14.338], [4.516, 0.441, 13.564], [6.076, 4.105, 10.786], [8.668, 8.931, 14.733], [2.158, 7.38, 11.888], [3.341, 10.461, 16.268]]}, "run_times": ["melt and quench of 2 cells with the learned potential PET-MAD, 64 runs (167 atoms): 2,707 to 6,148 s each on 4 vCPUs (AMD EPYC, Intel Xeon).", "r²SCAN relaxation in VASP, 127 runs (167 atoms): 1,610 to 22,745 s each on 16 vCPUs (AMD EPYC, Intel Xeon).", "HSE06 single point in VASP, 4 runs (167 atoms): 1,684 to 2,945 s each on 16 vCPUs (AMD EPYC, Intel Xeon).", "r²SCAN relaxation in VASP, with no result as it passed its time limit: 24,004 s on 16 vCPUs (Intel Xeon)."]}